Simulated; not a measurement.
{"title": "GeH₄(g) + H* → GeH₃* + H₂(g), at a surface In atom on H-covered InN(0001)", "sort": "exchange with a surface group", "process": "epitaxy on InN from the vapour, or its doping, pretreatment or contamination", "equation": "GeH₄(g) + H* → GeH₃* + H₂(g)", "surface": "H-covered InN(0001): the face that ends in In. Three top atoms in four bear H. The site is a surface In atom. In the equation, * marks a group on the surface.", "molecules": ["germane"], "series": [{"series": "exchange with a surface group, as the crystal changes (reaction: GeH₄(g) + H* → GeH₃* + H₂(g); face: (0001); cover of the other sites: H)", "what_changes": "the crystal", "here": "InN, at a surface In atom, with one top atom in four uncovered"}, {"series": "exchange with a surface group, as the reaction changes (crystal: InN; face: (0001); cover of the other sites: H; at a surface In atom, with one top atom in four uncovered)", "what_changes": "the reaction", "here": "GeH₄(g) + H* → GeH₃* + H₂(g)"}, {"series": "exchange with a surface group, as the face changes (reaction: GeH₄(g) + H* → GeH₃* + H₂(g); crystal: InN; cover of the other sites: H)", "what_changes": "the face", "here": "(0001), at a surface In atom, with one top atom in four uncovered"}], "method": {"slab": "The slab has 8 atomic layers, and was built at the bulk's r²SCAN+rVV10 lattice constants. Its lowest two layers are held, as is the underside's ending of H on three dangling bonds in four and BF₃ on the fourth. The top's reconstruction and cover were chosen, and weren't tested against others. For this record DFT relaxed all but the 45 held atoms of the slab's 126 (In₄₈B₃N₄₈H₁₈F₉), in a periodic cell of 12.25 by 12.25 Å at 120° (1.30 nm²) that is 27.5 Å high.", "dft": "Plane-wave PAW DFT in our DFT code, with a cutoff of 570 eV (around which the plane waves fade out), a 2×2 mesh of k-points shifted from Γ by 0.5 and 0.5 of a step, Gaussian smearing of 0.02 eV and a dipole correction. Each gas is one molecule in a box, at the same cutoff. Structures were converged on r²SCAN+rVV10's own forces, to 0.03 eV/Å unless a doubt says otherwise, by our optimiser, in which a learned potential only chooses the next point. Each energy is then a single point with a search for lower electronic states, magnetic ones included. The values in HSE06-D3(BJ), rev-vdW-DF2, RPBE and ωB97M-V are such single points on r²SCAN+rVV10's structures, and not those methods' own minima or saddles. RPBE has no dispersion term, so can put a state that dispersion binds, as it does a large adsorbed molecule, far too high.", "search": "Paths were searched with the potential PET-MAD (PET-MAD-S 1.6, learned from r²SCAN without spin), with D3(BJ) added. From 2 choices of reacting atoms it relaxed 112 poses with the bonds half made, tried to climb from 17 of them to saddles, and drove the bonds from 10 other starts, and found 19 paths, repeats included. The choices were of these sorts: the molecule's H atom bonds to the surface group's H atom, and the rest of the molecule stays on the surface; the molecule's Ge atom gives one of its own H atoms to the leaving group, and takes the surface's. One of the lowest paths was then tried in DFT. Each saddle has a negative curvature in DFT, and was followed down on both sides. A lower path, or another reaction altogether, may exist. Any barrier between the gas and the path's start wasn't searched for in DFT.", "zero_point_terms": "They are harmonic, from the vibrations of 10 atoms at and around the reacting bonds, with all the others held. Each is for r²SCAN+rVV10's own states, and needn't suit a method whose value is between others.", "warnings": "The optimiser's points go through the program's interface for dynamics, which can warn of a trajectory's energy whenever the search jumps to an unrelated structure. A real change of electronic state at a given structure shows against its single point, and is then listed as a doubt."}, "known_errors": ["This sort of step hasn't been checked against measurements. Where 17 of our saddles' energies from the gas were set against experiments, mostly for small molecules on silicon and metals, r²SCAN+rVV10 was off by 0.38 eV on average (70% of their mean size), and too low in 16. On the same structures the error was 0.30 eV (55%) in rev-vdW-DF2, 0.28 eV (51%) in RPBE.", "In 94 random steps of this kind, a second search with two to four times the tries found a path more than 0.1 eV lower, or one with no barrier, in 6, where barriers averaged 1.0 eV. Six slower ones hadn't ended, and neither search can find a mechanism that wasn't among its routes.", "On our structures, mostly of non-metals, VASP's single points repeated 133 of r²SCAN+rVV10's barriers to 0.008 eV on average (1% of their mean size), and 159 reaction energies to 0.012 eV (1%). A finer k-mesh moved such values by under 0.01 eV on average (under 1%), and by 0.17 eV at most.", "Energies are electronic ones, extrapolated to no smearing, with no zero-point, thermal or entropy terms and no spin–orbit coupling. They hold for this slab and coverage, and the slab's size wasn't varied for this case."], "reacting_bonds": {"site_and_mechanism": "the molecule's H atom bonds to the surface group's H atom, and the rest of the molecule stays on the surface", "bonds_to_form": ["H128–H125"], "bonds_to_break": ["Ge127–H128", "In6–H125"], "pairs_that_the_search_drew_together": ["Ge127–In6"]}, "outcome": "One saddle was found on the path.", "values": [{"quantity": "barrier", "definition": "The energy of the saddle less that of the path's start.", "eV": {"r²SCAN+rVV10": 0.76, "HSE06-D3(BJ)": 0.83, "rev-vdW-DF2": 0.75, "RPBE": 0.9, "ωB97M-V": 1.14}, "agreement": "The slab's 4 methods with dispersion span 0.39 eV, or 51% of r²SCAN+rVV10's value.", "zero_point_term_to_add_eV": {"r²SCAN+rVV10": -0.06}}, {"quantity": "saddle's energy from the gas", "definition": "The energy of the saddle less that of the reactants apart. It's negative where the saddle lies below the gas's level.", "eV": {"r²SCAN+rVV10": 0.22, "HSE06-D3(BJ)": 0.19, "rev-vdW-DF2": 0.28, "RPBE": 0.85, "ωB97M-V": 0.56}, "agreement": "The slab's 4 methods with dispersion agree on the sign, and span 0.37 eV, or 168% of r²SCAN+rVV10's value. RPBE, without dispersion, has the same sign as r²SCAN+rVV10.", "zero_point_term_to_add_eV": {"r²SCAN+rVV10": -0.04}}, {"quantity": "reverse barrier", "definition": "The energy of the saddle less that of the path's end.", "eV": {"r²SCAN+rVV10": 0.85, "HSE06-D3(BJ)": 0.94, "rev-vdW-DF2": 0.88, "RPBE": 0.99, "ωB97M-V": 1.2}, "agreement": "The slab's 4 methods with dispersion span 0.35 eV, or 41% of r²SCAN+rVV10's value.", "zero_point_term_to_add_eV": {"r²SCAN+rVV10": -0.03}}, {"quantity": "adsorption energy", "definition": "The energy of the path's start less that of the reactants apart. It's negative where the gas binds, before it reacts. Only places near the reacting sites were searched.", "eV": {"r²SCAN+rVV10": -0.55, "HSE06-D3(BJ)": -0.65, "rev-vdW-DF2": -0.47, "RPBE": -0.05, "ωB97M-V": -0.58}, "agreement": "The slab's 4 methods with dispersion agree on the sign, and span 0.18 eV, or 33% of r²SCAN+rVV10's value. RPBE, without dispersion, has the same sign as r²SCAN+rVV10.", "zero_point_term_to_add_eV": {"r²SCAN+rVV10": 0.01}}, {"quantity": "reaction energy", "definition": "The energy of the products apart less that of the reactants apart. It's negative where the step releases energy. The surface after was relaxed from this path's end, and may not be in its lowest form.", "eV": {"r²SCAN+rVV10": -0.47, "HSE06-D3(BJ)": -0.57, "rev-vdW-DF2": -0.49, "RPBE": -0.2, "ωB97M-V": -0.43}, "agreement": "The slab's 4 methods with dispersion agree on the sign, and span 0.14 eV, or 30% of r²SCAN+rVV10's value. RPBE, without dispersion, has the same sign as r²SCAN+rVV10.", "zero_point_term_to_add_eV": {"r²SCAN+rVV10": -0.08}}, {"quantity": "reaction energy to the lowest product found", "definition": "The same equation's energy, to the lowest product of a separate search over sites and conformers, which a learned potential proposed and DFT relaxed. No path to that product was calculated. This case's series take this value. In it In6 is bonded to N17, N16, N20 and Ge127; In10 is bonded to N20, N22 and N24; Ge127 is bonded to H130, H131, H129 and In6.", "eV": {"r²SCAN+rVV10": -0.64, "HSE06-D3(BJ)": -0.73, "rev-vdW-DF2": -0.62, "RPBE": -0.24, "ωB97M-V": -0.61}, "agreement": "The slab's 4 methods with dispersion agree on the sign, and span 0.12 eV, or 19% of r²SCAN+rVV10's value. RPBE, without dispersion, has the same sign as r²SCAN+rVV10."}, {"quantity": "reaction energy before anything leaves", "definition": "The energy of the path's end less that of the reactants apart.", "eV": {"r²SCAN+rVV10": -0.64, "HSE06-D3(BJ)": -0.76, "rev-vdW-DF2": -0.6, "RPBE": -0.14, "ωB97M-V": -0.64}, "agreement": "The slab's 4 methods with dispersion agree on the sign, and span 0.16 eV, or 25% of r²SCAN+rVV10's value. RPBE, without dispersion, has the same sign as r²SCAN+rVV10.", "zero_point_term_to_add_eV": {"r²SCAN+rVV10": -0.01}}, {"quantity": "desorption energy of what leaves", "definition": "The energy of the products apart less that of the path's end. It includes the surface's relaxation afterwards, and no barrier to it was searched for.", "eV": {"r²SCAN+rVV10": 0.17, "HSE06-D3(BJ)": 0.19, "rev-vdW-DF2": 0.11, "RPBE": -0.06, "ωB97M-V": 0.21}, "agreement": "The slab's 4 methods with dispersion agree on the sign, and span 0.10 eV, or 59% of r²SCAN+rVV10's value. RPBE, without dispersion, has the opposite sign to r²SCAN+rVV10.", "zero_point_term_to_add_eV": {"r²SCAN+rVV10": -0.07}}], "rate_constants": {"about": "log₁₀ of rates in s⁻¹ over one saddle at one site, by harmonic transition-state theory. Each takes its method's energies, and r²SCAN+rVV10's quantum vibrations of the atoms that the zero-point terms cover, with those under 50 cm⁻¹ raised to that. The spread is that of the methods with dispersion. It isn't the whole error, since tunnelling, other paths, anharmonic motion and the other atoms' entropy are left out. None is given where a barrier is too low for the theory, or from a molecule that the method binds by under 3kT. They haven't been checked against measurements, and aren't rates of growth or etching.", "tables": [{"of": "From the gas over the saddle. It's for a free site and an ideal gas at 1 Torr, and holds while adsorbed molecules mostly desorb again. None is given where they would mostly fill the site.", "rates": [{"celsius": 400, "log10_per_second": {"r²SCAN+rVV10": 1.5, "HSE06-D3(BJ)": 1.7, "rev-vdW-DF2": 1.0, "RPBE": -3.3, "ωB97M-V": -1.1}, "spread_in_decades": 2.8}, {"celsius": 550, "log10_per_second": {"r²SCAN+rVV10": 1.9, "HSE06-D3(BJ)": 2.0, "rev-vdW-DF2": 1.5, "RPBE": -2.0, "ωB97M-V": -0.2}, "spread_in_decades": 2.2}, {"celsius": 700, "log10_per_second": {"r²SCAN+rVV10": 2.1, "HSE06-D3(BJ)": 2.3, "rev-vdW-DF2": 1.8, "RPBE": -1.1, "ωB97M-V": 0.4}, "spread_in_decades": 1.9}]}, {"of": "From the path's start over the saddle. The molecule can desorb instead, so this doesn't rank gases by how readily they react.", "rates": [{"celsius": 400, "log10_per_second": {"r²SCAN+rVV10": 6.4, "HSE06-D3(BJ)": 5.8, "rev-vdW-DF2": 6.4, "RPBE": null, "ωB97M-V": 3.5}, "spread_in_decades": 2.9}, {"celsius": 550, "log10_per_second": {"r²SCAN+rVV10": 7.3, "HSE06-D3(BJ)": 6.9, "rev-vdW-DF2": 7.4, "RPBE": null, "ωB97M-V": 5.0}, "spread_in_decades": 2.4}, {"celsius": 700, "log10_per_second": {"r²SCAN+rVV10": 8.0, "HSE06-D3(BJ)": 7.6, "rev-vdW-DF2": 8.0, "RPBE": null, "ωB97M-V": 6.0}, "spread_in_decades": 2.0}]}]}, "states": {"about": "All of these are r²SCAN+rVV10's, unless a key names another method. An atom's number is its place in the cell, and a bonded neighbour is any atom within about 1.3 times the sum of the covalent radii, which at a saddle can be a mere contact. Energies count from the surface before the step, with any arriving gas far away. An imaginary wavenumber is from DFT's curvature along a direction that the optimiser's model gave, so its size is a lower limit. Stiff vibrations are the harmonic ones above 1300 cm⁻¹, of the atoms around the reacting bonds alone. A slab's gap and edges are those of the whole thin slab at its k-points, surface states and underside included, so they aren't the material's own. Those points omit Γ, so they can overstate even the slab's gap, and serve only to compare states. Where a molecule has no bound empty level, its LUMO is a state of its box. The dipole is the whole cell's, and is positive where its positive end is on top.", "in_order": [{"state": "the surface before the step", "is": "a minimum", "lengths_Å": {"In6–H125": 1.73}, "stiff_vibrations_per_cm": [1778], "bonded_neighbours_Å": {"In6": "H125 1.73, N17 2.18, N16 2.20, N20 2.20", "H125": "In6 1.73"}, "bader_charges_e": {"In6": 1.39, "H125": -0.34}, "gap_eV": {"r²SCAN+rVV10": 1.37, "HSE06-D3(BJ)": 1.99}, "band_edges_from_the_vacuum_eV": {"r²SCAN+rVV10": {"highest_filled": -6.63, "lowest_empty": -5.27}, "HSE06-D3(BJ)": {"highest_filled": -7.07, "lowest_empty": -5.08}}, "dipole_e_Å": 0.76}, {"state": "the arriving gas", "is": "a molecule of GeH₄", "lengths_Å": {"Ge127–H128": 1.52}, "stiff_vibrations_per_cm": [2165, 2175, 2175, 2176], "bonded_neighbours_Å": {"Ge127": "H128 1.52, H130 1.52, H131 1.52, H129 1.52", "H128": "Ge127 1.52"}, "bader_charges_e": {"Ge127": 1.32, "H128": -0.33}, "homo_lumo_gap_eV": {"r²SCAN+rVV10": 8.5, "HSE06-D3(BJ)": 8.66}}, {"state": "the path's start", "is": "a minimum", "energy_eV": -0.55, "lengths_Å": {"H128–H125": 2.82, "Ge127–H128": 1.51, "In6–H125": 1.73, "Ge127–In6": 4.79}, "stiff_vibrations_per_cm": [1762, 2003, 2186, 2214, 2217], "bonded_neighbours_Å": {"In6": "H125 1.73, N17 2.18, N16 2.20, N20 2.20", "H125": "In6 1.73", "Ge127": "H130 1.51, H128 1.51, H131 1.51, H129 1.57", "H128": "Ge127 1.51"}, "bader_charges_e": {"In6": 1.4, "H125": -0.35, "Ge127": 1.34, "H128": -0.28, "sum over the atoms from the gas": 0.07}, "gap_eV": {"r²SCAN+rVV10": 1.37, "HSE06-D3(BJ)": 1.99}, "dipole_e_Å": 1.15, "other_bonds_since_the_reactants": "In1–H129 formed"}, {"state": "the saddle", "is": "a saddle", "energy_eV": 0.22, "lengths_Å": {"H128–H125": 1.07, "Ge127–H128": 1.8, "In6–H125": 1.89, "Ge127–In6": 4.37}, "angles_deg": {"Ge127–H128–H125": 155, "In6–H125–H128": 121}, "imaginary_wavenumber_per_cm": 738, "stiff_vibrations_per_cm": [1364, 2050, 2156, 2176], "bonded_neighbours_Å": {"In6": "H125 1.89, N17 2.16, N16 2.16, N20 2.16", "H125": "In6 1.89", "Ge127": "H131 1.52, H130 1.52, H129 1.54, H128 1.80, In1 2.88", "H128": "Ge127 1.80"}, "bader_charges_e": {"In6": 1.43, "H125": -0.28, "Ge127": 0.91, "H128": -0.04}, "gap_eV": {"r²SCAN+rVV10": 1.34, "HSE06-D3(BJ)": 1.93}, "dipole_e_Å": 0.96, "other_bonds_since_the_reactants": "In1–Ge127 formed"}, {"state": "the path's end", "is": "a minimum", "energy_eV": -0.64, "lengths_Å": {"H128–H125": 0.75, "Ge127–H128": 3.18, "In6–H125": 2.61, "Ge127–In6": 4.71}, "stiff_vibrations_per_cm": [2116, 2130, 2148, 4282], "bonded_neighbours_Å": {"In6": "N16 2.10, N17 2.10, N20 2.12", "H125": "H128 0.75", "Ge127": "H129 1.52, H131 1.53, H130 1.53, In1 2.62", "H128": "H125 0.75"}, "bader_charges_e": {"In6": 1.49, "H125": -0.01, "Ge127": 0.8, "H128": 0.01}, "gap_eV": {"r²SCAN+rVV10": 1.35, "HSE06-D3(BJ)": 1.87}, "dipole_e_Å": 0.87, "other_bonds_since_the_reactants": "In1–Ge127 formed"}, {"state": "the surface after the step", "is": "a minimum", "lengths_Å": {"Ge127–In6": 4.72}, "stiff_vibrations_per_cm": [2121, 2137, 2146], "bonded_neighbours_Å": {"In6": "N16 2.09, N17 2.10, N20 2.12", "Ge127": "H129 1.52, H131 1.53, H130 1.53, In1 2.61"}, "bader_charges_e": {"In6": 1.46, "Ge127": 0.81}, "gap_eV": {"r²SCAN+rVV10": 1.33, "HSE06-D3(BJ)": 1.84}, "band_edges_from_the_vacuum_eV": {"r²SCAN+rVV10": {"highest_filled": -6.52, "lowest_empty": -5.19}, "HSE06-D3(BJ)": {"highest_filled": -6.87, "lowest_empty": -5.03}}, "dipole_e_Å": 0.82, "other_bonds_since_the_reactants": "In1–Ge127 formed"}, {"state": "the leaving gas", "is": "a molecule of H₂", "lengths_Å": {"H128–H125": 0.74}, "stiff_vibrations_per_cm": [4429], "bonded_neighbours_Å": {"H125": "H128 0.74", "H128": "H125 0.74"}, "bader_charges_e": {"H125": 0.0, "H128": 0.0}, "homo_lumo_gap_eV": {"r²SCAN+rVV10": 10.91, "HSE06-D3(BJ)": 11.49}}]}, "structures": {"about": "Positions in Å of the reacting groups and the atoms that hold them, with the vacuum along +z. The slab is periodic in its plane, so two bonded atoms may be printed a cell apart. The minima and saddles are r²SCAN+rVV10's.", "the path's start": "In1 4.08 0.00 16.98; In6 4.07 3.53 17.39; N16 5.12 1.80 16.55; N17 2.04 3.54 16.58; N20 5.13 5.27 16.56; H125 4.11 3.53 19.13; Ge127 4.19 0.01 20.63; H128 4.24 1.46 21.04; H129 4.02 0.03 19.07; H130 5.48 -0.74 20.88; H131 2.96 -0.72 21.13", "the saddle": "In1 4.09 0.03 17.19; In6 4.08 3.49 17.22; N16 5.15 1.77 16.49; N17 2.03 3.54 16.55; N20 5.12 5.28 16.59; H125 4.00 2.75 18.95; Ge127 4.03 0.18 20.06; H128 4.00 1.69 19.09; H129 4.05 -1.33 19.74; H130 5.27 0.48 20.88; H131 2.76 0.45 20.85", "the path's end": "In1 4.07 -0.03 17.43; In6 4.08 3.50 16.92; N16 5.14 1.72 16.57; N17 2.01 3.54 16.55; N20 5.13 5.31 16.56; H125 4.15 3.87 19.49; Ge127 4.08 -0.01 20.05; H128 4.18 3.12 19.51; H129 4.14 -1.44 20.58; H130 5.29 0.75 20.59; H131 2.82 0.66 20.59"}, "run_times": ["relaxations with the learned potential PET-MAD and D3(BJ) (126 atoms): 32 s on 8 vCPUs (Intel Xeon).", "search for the step's paths with the learned potential PET-MAD and D3(BJ), 2 runs (131 atoms): 1,562 to 3,045 s each on 16 vCPUs (AMD EPYC, Intel Xeon).", "r²SCAN+rVV10 relaxation in our DFT code, with the learned potential PET-MAD choosing the steps, 8 runs (126 to 131 atoms): 64 to 335 s each on 16 vCPUs (AMD EPYC, AMD EPYC 9755, Intel Xeon).", "r²SCAN+rVV10 single point in our DFT code, with a search for lower electronic states, 11 runs (126 to 131 atoms): 159 to 410 s each on 16 vCPUs (AMD EPYC, Intel Xeon).", "r²SCAN+rVV10 relaxation of a molecule in our DFT code, with the learned potential PET-MAD choosing the steps, 2 runs (2 to 5 atoms): 16 to 17 s each on 8 vCPUs (AMD EPYC).", "r²SCAN+rVV10 single point of a molecule in our DFT code, with a search for lower electronic states, 2 runs (2 to 5 atoms): 28 to 66 s each on 8 vCPUs (AMD EPYC, Intel Xeon).", "r²SCAN+rVV10 search for saddles and their ends in our DFT code, with the learned potential PET-MAD choosing the steps (131 atoms): 1,000 s on 16 vCPUs (AMD EPYC).", "search for the lowest product with the learned potential PET-MAD and D3(BJ), 2 runs (131 atoms): 230 to 444 s each on 16 vCPUs (AMD EPYC, Intel Xeon).", "rev-vdW-DF2 single point in our DFT code, with a search for lower electronic states, 3 runs (126 to 129 atoms): 129 to 184 s each on 16 vCPUs (AMD EPYC, Intel Xeon).", "RPBE single point in our DFT code, with a search for lower electronic states, 3 runs (126 to 129 atoms): 122 to 194 s each on 16 vCPUs (AMD EPYC, Intel Xeon).", "HSE06-D3(BJ) single point in our DFT code, with a search for lower electronic states, 2 runs (129 atoms): 32 to 39 s each on one H100.", "ωB97M-V single point in our DFT code, with a search for lower electronic states, 3 runs (126 to 129 atoms): 76 to 82 s each on one H100.", "rev-vdW-DF2 single point of a molecule in our DFT code, with a search for lower electronic states, 2 runs (2 to 5 atoms): 17 to 46 s each on 8 vCPUs (AMD EPYC, Intel Xeon).", "RPBE single point of a molecule in our DFT code, with a search for lower electronic states, 2 runs (2 to 5 atoms): 10 s each on 8 vCPUs (AMD EPYC).", "HSE06-D3(BJ) single point of a molecule in our DFT code, with a search for lower electronic states, 2 runs (2 to 5 atoms): 17 to 20 s each on 8 vCPUs (AMD EPYC).", "ωB97M-V single point of a molecule in our DFT code, with a search for lower electronic states, 2 runs (2 to 5 atoms): 43 to 72 s each on 8 vCPUs (AMD EPYC, Intel Xeon).", "HSE06-D3(BJ) single point in our DFT code, with a search for lower electronic states (126 atoms): 1,958 s on 16 vCPUs (Intel Xeon).", "rev-vdW-DF2 single points on 4 structures in our DFT code, with a search for lower electronic states (131 atoms): 545 s on 16 vCPUs (AMD EPYC).", "RPBE single points on 4 structures in our DFT code, with a search for lower electronic states (131 atoms): 2,068 s on 16 vCPUs (Intel Xeon).", "HSE06-D3(BJ) single points on 4 structures in our DFT code, with a search for lower electronic states (131 atoms): 115 s on one H100.", "ωB97M-V single points on 4 structures in our DFT code, with a search for lower electronic states (131 atoms): 315 s on one H100.", "r²SCAN+rVV10 force constants by finite differences in our DFT code, 5 runs (126 to 131 atoms): 609 to 2,668 s each on 16 vCPUs (AMD EPYC, Intel Xeon).", "r²SCAN+rVV10 force constants by finite differences in our DFT code, 2 runs (2 to 5 atoms): 56 to 72 s each on 8 vCPUs (AMD EPYC, Intel Xeon)."]}